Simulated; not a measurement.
{"formula": "CoPS3", "space_group": "C2/m", "property": "sound speeds, the Debye temperature, and rough estimates of the thermal conductivity", "method": {"name": "Christoffel's equation for sound, starting from the crystal as relaxed in MS2", "program": "VASP 6.6.1", "in_general": "The elastic constants, from strained cells in the ground state's own method, give the speeds and the Debye temperature. Cahill's model gives the conductivity of a glass, and Slack's formula a rough one for the crystal, with no scattering calculated and the anharmonicity guessed from Poisson's ratio. In our test on 51 measured crystals, with r²SCAN's elastic constants, Slack's was typically off by a factor of 2.6, either way. The ground state's own program gives the stresses. Our own scripts fit the elastic constants to them, and apply the published formulas."}, "values": {"longitudinal_sound_speed_of_a_polycrystal_in_km/s": null, "shear_sound_speed_of_a_polycrystal_in_km/s": null, "Debye_mean_of_the_sound_speeds_in_km/s": null, "highest_sound_speed_in_any_direction_in_km/s": null, "lowest_sound_speed_in_any_direction_in_km/s": null, "acoustic_impedance_of_a_polycrystal_in_MRayl": null, "Debye_temperature_from_the_elastic_constants_in_K": null, "least_lattice_thermal_conductivity_at_300_K_by_Cahill's_model_in_W/(m_K)": null, "lattice_thermal_conductivity_at_300_K_by_Slack's_formula_in_W/(m_K)": null}, "structure": {"cell": {"a": 5.693, "b": 10.121, "c": 6.863, "beta": 104.99}, "sites": [["Co", "4g", 0, 0.1625, 0], ["P", "4i", 0.4398, 0, 0.8394], ["S", "4i", 0.2393, 0, 0.2374], ["S", "8j", 0.2442, 0.1718, 0.7782]], "relaxed_in": "MS2", "starting_structure": "a calculated one from the Materials Project"}, "notes_on_the_results": {"notes": ["Sound, from the elastic constants by VASP's MS2: not settled, since a strained cell's calculation failed."]}, "run_times": {"this_calculation": ["The learned potential PET-OMat, finite-difference Hessian to precondition DFT's relaxation, 4 runs (20 atoms): 11 to 12 s each on 4 vCPUs (Intel Xeon), summing to 47 s.", "VASP, MS2 relaxation in a fixed cell for the elastic constants, 3 runs (20 atoms, 147 k-points, spin-polarised): from 2.3 h to 4.5 h (both of those: 8 steps) on 32 vCPUs, summing to 10 h.", "VASP, MS2 relaxation in a fixed cell for the elastic constants, unfinished (20 atoms, 147 k-points, spin-polarised): 5.0 h on 32 vCPUs (AMD EPYC).", "Together these used 494 vCPU-hours."]}}